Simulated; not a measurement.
{"series": "Ions by the loss of OH from MMe3(OH), in the gas", "what_changes": "the central atom, M", "about": "These values are gathered from the members' own records, and the series may have further members that aren't given here. A pair of members is compared in the methods that have both. The methods disagree on it if two put it in opposite orders, each by more than any stated margin, and it's otherwise too close to tell if one is within that margin. Signs are counted likewise. A percentage is null where the mean size is within the margin. Agreement between methods doesn't show that they're right.", "quantities": [{"quantity": "the threshold at 0 K of dissociative attachment, with the electron on what is lost, in eV", "methods_and_checks": ["A threshold is the least energy that an electron has to bring for the parts at rest, with no barrier or resonance calculated, and a negative one means that the step gives out energy. Single points in PySCF, in a triple-zeta basis with diffuse functions (quadruple zeta for CCSD(T)), on ωB97X-D3(BJ) structures, with a shared spin–orbit shift and, unless the value is vertical, zero-point energy. A member may never have been made. Each ion has the lowest form that any start reached. Other isomers weren't searched for, and may lie lower. Thresholds of attachment aren't checked against measurements."], "members": [{"member": "e⁻ + PtMe3(OH) → PtMe3 + OH⁻", "ωB97M-V": 1.35, "PBE0-D3(BJ)": 1.41, "r²SCAN-D4": 1.46, "B2GP-PLYP-D3(BJ)": 1.42, "CCSD(T)": 1.42}, {"member": "e⁻ + SiMe3(OH) → SiMe3 + OH⁻", "ωB97M-V": 3.95, "PBE0-D3(BJ)": 3.77, "r²SCAN-D4": 3.74, "B2GP-PLYP-D3(BJ)": 3.81, "CCSD(T)": 3.84}, {"member": "e⁻ + GeMe3(OH) → GeMe3 + OH⁻", "ωB97M-V": 2.84, "PBE0-D3(BJ)": 2.82, "r²SCAN-D4": 2.78, "B2GP-PLYP-D3(BJ)": 2.83, "CCSD(T)": 2.86}, {"member": "e⁻ + SnMe3(OH) → SnMe3 + OH⁻", "ωB97M-V": 2.38, "PBE0-D3(BJ)": 2.36, "r²SCAN-D4": 2.32, "B2GP-PLYP-D3(BJ)": 2.33, "CCSD(T)": 2.38}], "agreement": {"margin": 0.05, "all methods": {"on_each_member's_sign": {"agree": 4, "disagree": 0}, "on_each_pair's_order": {"agree": 6, "disagree": 0}}, "PBE0-D3(BJ) against ωB97M-V": {"on_each_member's_sign": {"agree": 4, "disagree": 0}, "on_each_pair's_order": {"agree": 6, "disagree": 0}, "mean_difference": -0.04, "mean_absolute_difference_as_percent_of_the_mean_size": 2.7, "mean_absolute_difference_in_changes_between_members_as_percent_of_their_mean_size": 8.7}, "r²SCAN-D4 against ωB97M-V": {"on_each_member's_sign": {"agree": 4, "disagree": 0}, "on_each_pair's_order": {"agree": 6, "disagree": 0}, "mean_difference": -0.055, "mean_absolute_difference_as_percent_of_the_mean_size": 4.2, "mean_absolute_difference_in_changes_between_members_as_percent_of_their_mean_size": 11.6}, "B2GP-PLYP-D3(BJ) against ωB97M-V": {"on_each_member's_sign": {"agree": 4, "disagree": 0}, "on_each_pair's_order": {"agree": 6, "disagree": 0}, "mean_difference": -0.0325, "mean_absolute_difference_as_percent_of_the_mean_size": 2.6, "mean_absolute_difference_in_changes_between_members_as_percent_of_their_mean_size": 8.1}, "CCSD(T) against ωB97M-V": {"on_each_member's_sign": {"agree": 4, "disagree": 0}, "on_each_pair's_order": {"agree": 6, "disagree": 0}, "mean_difference": -0.005, "mean_absolute_difference_as_percent_of_the_mean_size": 1.9, "mean_absolute_difference_in_changes_between_members_as_percent_of_their_mean_size": 6.8}}}, {"quantity": "the threshold at 0 K of dissociative ionisation, in eV", "methods_and_checks": ["A threshold is the least energy that an electron has to bring for the parts at rest, with no barrier or resonance calculated, and a negative one means that the step gives out energy. Single points in PySCF, in a triple-zeta basis with diffuse functions (quadruple zeta for CCSD(T)), on ωB97X-D3(BJ) structures, with a shared spin–orbit shift and, unless the value is vertical, zero-point energy. A member may never have been made. Each ion has the lowest form that any start reached. Other isomers weren't searched for, and may lie lower. The check that follows covers only the members that are marked as within it. On 16 measured thresholds of dissociative ionisation (of halomethanes, three hydrides and three carbonyls), ωB97M-V is off by a mean of 0.25 eV (2.1%), which passes the limit of 3% that was set beforehand, as do its trends."], "members": [{"member": "e⁻ + PtMe3(OH) → PtMe3⁺ + OH + 2 e⁻", "ωB97M-V": 9.64, "PBE0-D3(BJ)": 9.49, "r²SCAN-D4": 9.58, "B2GP-PLYP-D3(BJ)": 9.57, "CCSD(T)": 9.69}, {"member": "e⁻ + SiMe3(OH) → SiMe3⁺ + OH + 2 e⁻", "ωB97M-V": 11.7, "PBE0-D3(BJ)": 11.58, "r²SCAN-D4": 11.65, "B2GP-PLYP-D3(BJ)": 11.71, "CCSD(T)": 11.88}, {"member": "e⁻ + GeMe3(OH) → GeMe3⁺ + OH + 2 e⁻", "ωB97M-V": 10.78, "PBE0-D3(BJ)": 10.67, "r²SCAN-D4": 10.76, "B2GP-PLYP-D3(BJ)": 10.82, "CCSD(T)": 10.97}, {"member": "e⁻ + SnMe3(OH) → SnMe3⁺ + OH + 2 e⁻", "ωB97M-V": 10.38, "PBE0-D3(BJ)": 10.23, "r²SCAN-D4": 10.34, "B2GP-PLYP-D3(BJ)": 10.36, "CCSD(T)": 10.52}], "agreement": {"margin": 0.05, "all methods": {"on_each_member's_sign": {"agree": 4, "disagree": 0}, "on_each_pair's_order": {"agree": 6, "disagree": 0}}, "PBE0-D3(BJ) against ωB97M-V": {"on_each_member's_sign": {"agree": 4, "disagree": 0}, "on_each_pair's_order": {"agree": 6, "disagree": 0}, "mean_difference": -0.132, "mean_absolute_difference_as_percent_of_the_mean_size": 1.2, "mean_absolute_difference_in_changes_between_members_as_percent_of_their_mean_size": 2.3}, "r²SCAN-D4 against ωB97M-V": {"on_each_member's_sign": {"agree": 4, "disagree": 0}, "on_each_pair's_order": {"agree": 6, "disagree": 0}, "mean_difference": -0.0425, "mean_absolute_difference_as_percent_of_the_mean_size": 0.4, "mean_absolute_difference_in_changes_between_members_as_percent_of_their_mean_size": 2.0}, "B2GP-PLYP-D3(BJ) against ωB97M-V": {"on_each_member's_sign": {"agree": 4, "disagree": 0}, "on_each_pair's_order": {"agree": 6, "disagree": 0}, "mean_difference": -0.01, "mean_absolute_difference_as_percent_of_the_mean_size": 0.3, "mean_absolute_difference_in_changes_between_members_as_percent_of_their_mean_size": 5.5}, "CCSD(T) against ωB97M-V": {"on_each_member's_sign": {"agree": 4, "disagree": 0}, "on_each_pair's_order": {"agree": 6, "disagree": 0}, "mean_difference": 0.14, "mean_absolute_difference_as_percent_of_the_mean_size": 1.3, "mean_absolute_difference_in_changes_between_members_as_percent_of_their_mean_size": 7.0}}}, {"quantity": "the threshold at 0 K of dissociative attachment, with the electron on what remains, in eV", "methods_and_checks": ["A threshold is the least energy that an electron has to bring for the parts at rest, with no barrier or resonance calculated, and a negative one means that the step gives out energy. Single points in PySCF, in a triple-zeta basis with diffuse functions (quadruple zeta for CCSD(T)), on ωB97X-D3(BJ) structures, with a shared spin–orbit shift and, unless the value is vertical, zero-point energy. A member may never have been made. Each ion has the lowest form that any start reached. Other isomers weren't searched for, and may lie lower. Thresholds of attachment aren't checked against measurements."], "members": [{"member": "e⁻ + PtMe3(OH) → PtMe3⁻ + OH", "ωB97M-V": 1.06, "PBE0-D3(BJ)": 1.13, "r²SCAN-D4": 1.32, "B2GP-PLYP-D3(BJ)": 1.2, "CCSD(T)": 1.09}, {"member": "e⁻ + SiMe3(OH) → SiMe3⁻ + OH", "ωB97M-V": 4.73, "PBE0-D3(BJ)": 4.63, "r²SCAN-D4": 4.67, "B2GP-PLYP-D3(BJ)": 4.77, "CCSD(T)": 4.71}, {"member": "e⁻ + GeMe3(OH) → GeMe3⁻ + OH", "ωB97M-V": 3.33, "PBE0-D3(BJ)": 3.3, "r²SCAN-D4": 3.27, "B2GP-PLYP-D3(BJ)": 3.4, "CCSD(T)": 3.38}, {"member": "e⁻ + SnMe3(OH) → SnMe3⁻ + OH", "ωB97M-V": 2.52, "PBE0-D3(BJ)": 2.47, "r²SCAN-D4": 2.42, "B2GP-PLYP-D3(BJ)": 2.51, "CCSD(T)": 2.53}], "agreement": {"margin": 0.05, "all methods": {"on_each_member's_sign": {"agree": 4, "disagree": 0}, "on_each_pair's_order": {"agree": 6, "disagree": 0}}, "PBE0-D3(BJ) against ωB97M-V": {"on_each_member's_sign": {"agree": 4, "disagree": 0}, "on_each_pair's_order": {"agree": 6, "disagree": 0}, "mean_difference": -0.0275, "mean_absolute_difference_as_percent_of_the_mean_size": 2.1, "mean_absolute_difference_in_changes_between_members_as_percent_of_their_mean_size": 4.5}, "r²SCAN-D4 against ωB97M-V": {"on_each_member's_sign": {"agree": 4, "disagree": 0}, "on_each_pair's_order": {"agree": 6, "disagree": 0}, "mean_difference": 0.01, "mean_absolute_difference_as_percent_of_the_mean_size": 4.1, "mean_absolute_difference_in_changes_between_members_as_percent_of_their_mean_size": 9.1}, "B2GP-PLYP-D3(BJ) against ωB97M-V": {"on_each_member's_sign": {"agree": 4, "disagree": 0}, "on_each_pair's_order": {"agree": 6, "disagree": 0}, "mean_difference": 0.06, "mean_absolute_difference_as_percent_of_the_mean_size": 2.2, "mean_absolute_difference_in_changes_between_members_as_percent_of_their_mean_size": 4.1}, "CCSD(T) against ωB97M-V": {"on_each_member's_sign": {"agree": 4, "disagree": 0}, "on_each_pair's_order": {"agree": 6, "disagree": 0}, "mean_difference": 0.0175, "mean_absolute_difference_as_percent_of_the_mean_size": 0.9, "mean_absolute_difference_in_changes_between_members_as_percent_of_their_mean_size": 1.9}}}]}